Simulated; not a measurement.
{"formula": "La2ZnTi2O8", "space_group": "P-4m2", "property": "electronic permittivity and Born charges", "method": {"name": "HSE06 perturbation theory, with the ions held, on the structure from r²SCAN", "program": "dft", "known_error": "In our tests of HSE06 on 19 crystals without moments, the electronic permittivity was typically 2% from the measured one, and at worst 35% too low."}, "notes": ["The indices and the reflectance, at normal incidence, hold well below the gap and above the vibrations, and the polarisability is by Clausius and Mossotti's relation. A single permittivity is a mean over directions, and the single index and the reflectance follow from the mean electronic permittivity. The principal indices are listed lowest first, and the birefringence is their spread.", "Tensors have x along a and y in the plane of a and b, and a Born tensor is that of the atom at its site's listed position, with a row for each direction of the field. An element's sites are numbered in the structure's order.", "The structure's stability wasn't tested in HSE06.", "The remaining notes are on the crystal's structure and ground state.", "The gap in r²SCAN is typically 20 to 30% too narrow, by our tests."], "values": {"electronic_permittivity": 4.4, "refractive_index": 2.1, "principal_refractive_indices": [2.084, 2.106, 2.106], "birefringence": 0.022, "reflectance_below_the_gap": 0.126, "electronic_polarisability_Å3_per_formula_unit": 21.9, "electronic_permittivity_tensor": [[4.43, 0, 0], [0, 4.43, 0], [0, 0, 4.34]], "born_charges_e": [{"site": "La", "mean": 3.93, "tensor": [[3.89, 0, 0], [0, 3.77, 0], [0, 0, 4.13]]}, {"site": "Zn", "mean": 2.4, "tensor": [[2.29, 0, 0], [0, 2.29, 0], [0, 0, 2.62]]}, {"site": "Ti", "mean": 5.36, "tensor": [[5.61, 0, 0], [0, 5.83, 0], [0, 0, 4.63]]}, {"site": "O1", "mean": -2.87, "tensor": [[-4.86, 0, 0], [0, -1.91, 0], [0, 0, -1.85]]}, {"site": "O2", "mean": -2.8, "tensor": [[-2.05, 0, 0], [0, -4.58, 0], [0, 0, -1.78]]}, {"site": "O3", "mean": -2.64, "tensor": [[-2.59, 0, 0], [0, -2.61, 0], [0, 0, -2.72]]}, {"site": "O4", "mean": -2.17, "tensor": [[-0.95, 0, 0], [0, -1.84, 0], [0, 0, -3.73]]}]}, "structure": {"cell": {"a": 3.69, "c": 12.695}, "sites": [["La", "2g", 0, 0.5, 0.3844], ["Zn", "1a", 0, 0, 0], ["Ti", "2g", 0, 0.5, 0.7942], ["O", "2e", 0, 0, 0.2454], ["O", "2f", 0.5, 0.5, 0.2502], ["O", "2g", 0, 0.5, 0.5741], ["O", "2g", 0, 0.5, 0.9353]], "relaxed_in": "r²SCAN", "starting_structure": "a calculated one from the Materials Project"}, "ground_state": {"method": "r²SCAN", "program": "dft", "energy_above_hull_meV_per_atom": 90, "magnetic_order": "none"}, "run_times": {"this_property": ["HSE06 single point (13 atoms, 32 k-points): 20 s on 16 vCPUs (Intel Xeon).", "HSE06 DFPT permittivity and Born charges with their ground state (13 atoms, 32 k-points, further k-points of its own for the field's response): 51 s on 16 vCPUs (Intel Xeon).", "Together these used 19 vCPU-minutes."]}}